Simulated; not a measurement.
{"formula": "Bi2Te3", "space_group": "P-3m1", "property": "refractive index and optical absorption", "method": {"name": "r²SCAN with spin–orbit coupling, by independent particles, without excitons, local fields or phonons", "program": "dft"}, "notes": ["Optical spectrum by independent particles, in the DFT code with r²SCAN and spin–orbit coupling, on the structure that r²SCAN+rVV10 relaxed, without excitons, local fields or phonons. Each transition is smeared by 0.1 eV, which limits how well an onset is placed.", "The remaining notes are on the crystal's structure and ground state.", "The ground state's two gaps alone don't show whether spin–orbit coupling has inverted the bands.", "Without spin–orbit coupling, the gap in r²SCAN+rVV10 of a compound of Pb, Bi or Po can be far wider than the real one, as it is in PbTe and Bi₂Te₃.", "With spin–orbit coupling a gap in r²SCAN+rVV10 is usually too narrow, unless the bands are inverted, so it needn't be nearer the real one than the gap without."], "caution": "Some of these results are doubtful; see the notes after them.", "values": {"refractive_index_at_589_nm": null, "onset_of_direct_absorption_at_1_per_μm_eV": null}, "structure": {"cell": {"a": 4.376, "c": 10.745}, "sites": [["Bi", "2d", "1/3", "2/3", 0.1907], ["Te", "1a", 0, 0, 0], ["Te", "2d", "1/3", "2/3", 0.6492]], "relaxed_in": "r²SCAN+rVV10", "starting_structure": "a calculated one from the Alexandria database"}, "ground_state": {"method": "r²SCAN+rVV10", "program": "dft", "energy_above_hull_meV_per_atom": 0, "magnetic_order": "none"}, "notes_on_the_results": {"notes": ["Since the spectrum couldn't be moved to HSE06's gap, none of the figures in these notes is given as a value.", "The coupling has inverted r²SCAN's bands, as their symmetry shows, so the gap has closed and opened again. A shift would move such a gap the wrong way. So the spectrum isn't moved to HSE06's gap. r²SCAN's least direct gap is 0.12 eV with the coupling and 0.88 without, and its band gap 0.10 and 0.88.", "Averaged over polarisations, absorption reaches 1 per μm (10⁴ cm⁻¹) at 0.14 eV, which is 0.04 eV above the band gap of 0.10 eV, and 10 per μm at 0.92 eV. At 589 nm (2.10 eV) it is 87 per μm.", "Some polarisation reaches 1 per μm at 0.12 eV, and at 0.28 eV all of them do, a spread of 0.16 eV. By axis, it is first reached at 0.12 eV across c and 0.28 eV along c.", "Up to 7 eV, the mean ε₂ has peaks of 8.9 at 0.3 eV and 44 at 1.8 eV.", "With the ions held, the mean permittivity is 42.96 in the static limit, for a long-wave index of 6.55 and a birefringence of 1.759. At 589 nm the mean refractive index is 3.92 (3.80 across c and 4.15 along c), with a birefringence of 0.352. That photon's energy lies above the direct gap, so the index there is the real part of a complex one, and can change fast with the wavelength. The mean index doesn't rise from 656 nm to 486, where it is 4.75 and 3.37, so it has no Abbe number.", "Sunlight (AM1.5G) offers 69.0 mA/cm² above the band gap of 0.10 eV, of which a film 500 nm thick on a mirror, with no reflection at its front, absorbs 68.6. With only the radiative loss of a perfect absorber with that gap, the film's efficiency would be 0.2%.", "Without the coupling, by the same functional and shift, absorption would reach 1 per μm at 1.07 eV, which is 0.19 eV above its band gap of 0.88 eV; the spread between polarisations would be 0.10 eV; at 589 nm the absorption would be 82 per μm and the index 7.15; the film's efficiency would be 25.1%.", "Local fields would lower the index and the absorption most for light polarised perpendicular to its layers. With the coupling the unshifted direct gap is under 0.15 eV. In this sum one k-point at so narrow a gap stands for its whole cell of the mesh, or is missed, so the absorption near the edge and the permittivity can be out several times over.", "The remaining notes are on the crystal's structure and ground state.", "The crystal's relaxation began in space group C2/m with 5 atoms in the primitive cell, and ended within 0.03 Å of the higher symmetry of space group P-3m1."], "on_the_method": {"known_error": "Our tests don't cover a spectrum that fails its checks."}}, "run_times": {"this_property": ["r²SCAN single point, 2 runs (5 atoms): 6 s (54 k-points) and 10 s (243 k-points) on 4 vCPUs (AMD EPYC).", "r²SCAN single point with band energies, 2 runs (5 atoms, 120 k-points): 9 s (bands at 31 k-points) and 18 s (bands at 164 k-points) on 4 vCPUs (AMD EPYC).", "HSE06 single point with band energies (5 atoms, 72 k-points, bands at 5 k-points): 15 s on 16 vCPUs (AMD EPYC).", "r²SCAN+SOC single point with band energies (5 atoms, 72 k-points, with a search for the band edges over many further k-points): 10 s on 16 vCPUs (AMD EPYC).", "r²SCAN+SOC ground state and band symmetries (5 atoms, 144 k-points): 12 s on 16 vCPUs (AMD EPYC).", "r²SCAN+SOC single point with independent-particle optics (5 atoms, 336 k-points, 2,688-point k-mesh for the optics, 62 empty bands): 16 min on 16 vCPUs (AMD EPYC).", "r²SCAN single point with independent-particle optics (5 atoms, 336 k-points, 2,688-point k-mesh for the optics, 31 empty bands): 88 s on 16 vCPUs (AMD EPYC).", "r²SCAN single point with independent-particle optics (5 atoms, 192 k-points, 31 empty bands): 3.0 min on 4 vCPUs (AMD EPYC).", "Together these used 5.2 vCPU-hours."]}}